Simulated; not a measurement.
{"formula": "LiIn2GaI4", "space_group": "P2/m", "property": "effective masses", "method": {"name": "r²SCAN+rVV10 without spin–orbit coupling or phonons, as the bare bands' conductivity masses, averaged over each edge's carriers at 300 K", "program": "The DFT code and BoltzTraP2 26.3.1", "known_error": "In our tests against HSE06 with spin–orbit coupling, r²SCAN's mean masses were 8% off for the electrons of 12 semiconductors and 13% off for the holes of nine, which were mostly too light."}, "notes": ["A carrier's mass is the harmonic mean over directions.", "The distance to the next band is the least at one k-point, among the states within 0.1 eV of the edge.", "Spin–orbit coupling on its heavy atoms can change the masses markedly.", "Coordinates of k are in the reciprocal axes of the conventional cell."], "caution": "The crystal's structure or ground state is in some doubt; see the notes after the results.", "values": {"electron_mass_mₑ": 0.32, "electron_masses_by_direction_mₑ": {"at 4° from [101]": 0.25, "along b": 0.32, "at 7° from [10−1]": 0.46}, "electron_density_of_states_mass_mₑ": 0.38, "effective_density_of_conduction_states_at_300_K_per_cm3": 6e+18, "conduction_bottom_at": "zone-boundary point k = (0.5, 0.5, −0.5)", "distance_to_the_next_conduction_band_eV": 0.01, "hole_mass_mₑ": 0.25, "hole_masses_by_direction_mₑ": {"along b": 0.2, "along [10−1]": 0.26, "along [101]": 0.3}, "hole_density_of_states_mass_mₑ": 0.24, "effective_density_of_valence_states_at_300_K_per_cm3": 2.9e+18, "valence_top_at": "Γ", "distance_to_the_next_valence_band_eV": 1.93}, "structure": {"cell": {"a": 7.95, "b": 4.548, "c": 8.277, "beta": 108.28}, "sites": [["Li", "1a", 0, 0, 0], ["In", "1f", 0, 0.5, 0.5], ["In", "1g", 0.5, 0, 0.5], ["Ga", "1e", 0.5, 0.5, 0], ["I", "2m", 0.2463, 0, 0.7765], ["I", "2n", 0.2272, 0.5, 0.2162]], "relaxed_in": "r²SCAN+rVV10", "starting_structure": "a calculated one from the Alexandria database"}, "ground_state": {"method": "r²SCAN+rVV10", "program": "dft", "energy_above_hull_meV_per_atom": 87, "magnetic_order": "none"}, "notes_on_the_results": {"notes": ["The remaining notes are on the crystal's structure and ground state.", "At its size, the gap in r²SCAN+rVV10 is typically 20 to 40% too narrow, by our tests, and can be under half the real one."]}, "run_times": {"this_property": ["r²SCAN+rVV10 single point with band energies, 6 runs (8 atoms, 32 k-points): from 9 s (bands at 63 k-points) to 19 s (bands at 320 k-points) on 16 vCPUs (Intel Xeon), summing to 77 s.", "BoltzTraP2, band interpolation and Boltzmann transport (8 atoms, 3 bands, 598 irreducible k-points): 24 s on 4 vCPUs (AMD EPYC).", "Together these used 22 vCPU-minutes."]}}